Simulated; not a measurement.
{"formula": "NaBaIrF6", "space_group": "P312", "property": "band gap", "method": {"name": "HSE06, without phonons or spin–orbit coupling, but for the values that name the coupling", "program": "dft", "known_error": "We have no test on such crystals, and in our tests on nine compounds of Pd, Pt or Ir without moments, none an oxide, fluoride or chloride, HSE06 missed the measured gap by 0.3 eV on average, either way."}, "notes": ["If this gap lies between the filled and the empty d levels of Ir, excitations within that shell can absorb light far below it.", "HSE06's band edges were sought on its k-mesh, at points where the ground state's bands lie at or near their edges, and where its own levels pointed to a narrower gap. So a place that symmetry doesn't fix is usually taken from those bands, and is only rough.", "The change that spin–orbit coupling makes to the gap is from HSE06 made self-consistent with it.", "Coordinates of k are in the reciprocal axes of the conventional cell."], "values": {"band_gap_eV": 4.73, "gap_type": "indirect", "valence_top_at": "L", "conduction_bottom_at": "near k = (0.34, 0.31, 0.13)", "least_direct_gap_eV": 4.76, "least_direct_gap_at": "near k = (0.34, 0.31, 0.18)", "band_gap_with_spin_orbit_eV": 4.35, "gap_type_with_spin_orbit": "indirect, but nearly direct", "least_direct_gap_with_spin_orbit_eV": 4.37}, "structure": {"cell": {"a": 5.61, "c": 5.569}, "sites": [["Na", "1a", 0, 0, 0], ["Ba", "1d", "1/3", "2/3", 0.5], ["Ir", "1e", "2/3", "1/3", 0], ["F", "6l", 0.368, 0.0451, 0.791]], "relaxed_in": "r²SCAN", "starting_structure": "a calculated one from the Alexandria database"}, "ground_state": {"method": "r²SCAN", "program": "dft", "energy_above_hull_meV_per_atom": 51, "band_gap_eV": 3.08, "band_gap_with_spin_orbit_eV": 2.71, "magnetic_order": "none"}, "run_times": {"this_property": ["HSE06 single point with band energies, 2 runs (9 atoms): 8 s (3×3×3 k-mesh, bands at 5 k-points) and 24 s (4×4×4 k-mesh, bands at 2 k-points) on 16 vCPUs.", "HSE06+SOC single point with band energies (9 atoms, 3×3×3 k-mesh, bands at 5 k-points): 2.5 min on 16 vCPUs (Intel Xeon).", "Together these used 48 vCPU-minutes."]}}